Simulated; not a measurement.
{"material": "amorphous Hf₀.₆Ta₀.₄O₂.₂ on 4H-SiC", "family": "amorphous insulators on GaN and silicon carbide", "design": {"channel": "4H-SiC", "host": "Hf", "guest": "Ta", "share": 0.4, "nitrogen": 0}, "what": "one periodic stack of amorphous Hf₀.₆Ta₀.₄O₂.₂ and 4H-SiC(0001), with two interfaces", "formula": "Hf18Ta12C120H24O78Si120", "method": "Quenched from the melt with the learned potential PET-MAD, and partly relaxed in r²SCAN with the channel's inner planes held. The barriers use this stack's line-up, HSE06 edges for the channel, and dielectric-dependent PBE0 edges for the vibrating glass. The channel is two mirrored halves, whose backs are capped with hydrogen and face each other across a gap.", "check_against_measurements": {"summary": "Barriers for holes were compared with 18 photoemission values from three groups, mostly of simple oxides on GaN. A change of insulator within one group's values was 0.63 eV off, against 1.03 eV for predicting no change, but among the metal oxides alone it was hardly better than predicting no change. Barriers for electrons failed the same check (1.6 eV off, no better than no change), and oxynitrides, the interface's own dipole and the other properties are unchecked.", "properties": {"barrier for holes": {"bar": "missed, with an error in a change of 0.63 eV, where 0.5 was allowed and predicting no change gives 1.03", "least_change_taken_as_resolved": "0.65 eV"}}, "failed": {"barrier for electrons": "an error in a change of 1.63 eV, against a bar of 0.50 and 1.60 for predicting no change"}}, "known_limit": "Against 12 measured cases on GaN and SiC, ten of this method's conduction edges were within about 0.8 eV, as often high as low. MgO's was about 3 eV too low, and that of an oxide of Al and Ti 1.5 eV too high. So a change in the barrier for electrons between insulators was no better than predicting none.", "caveats": ["By our own rule, a cell is partly crystallised if its cations' strongest Bragg peak is over half a perfect crystal's. Glassy ones have 0.15 to 0.4 of it, and some lie between.", "The hybrid's gaps of these glasses can miss those of real films by about 2 eV either way. Silica's is 9.9 eV against a measured 8.9 (Afanas'ev and Stesmans, 2000), and MgO's barriers on GaN are 2.3 eV for holes and 0.1 for electrons, against a measured 1.2 and 2.8 (Supardan and colleagues, 2019)."], "against_photoemission": "This very pair wasn't compared. In the check's HfO₂ on 4H-SiC, the insulator's conduction edge over the channel's valence edge is 0.23 eV above one group's measured value, and the barrier for holes is 0.57 eV above one group's measured value. This design may miss by another amount.", "quench_ps": 13.8, "partly_crystallised": false, "strongest_bragg_peak_of_the_cations": 0.28, "barriers_ev": {"electrons": 0.3, "holes": 2.473}, "r2scan_gap_at_one_k_point_ev": 1.86, "largest_force_left_ev_angstrom": 0.054, "structure_from_learned_potential": {"lattice_angstrom": [[9.228, 5.328, 0.0], [-9.228, 5.328, 0.0], [0.0, 0.0, 46.119]], "sites_fractional": [["Si", 0.9993, 0.5032, 0.5943], ["Si", 0.1644, 0.8344, 0.5935], ["Si", 0.9985, 0.0015, 0.5939], ["Si", 0.1713, 0.3392, 0.5953], ["Si", 0.3352, 0.6734, 0.5947], ["Si", 0.3352, 0.1747, 0.5958], ["Si", 0.502, 0.5041, 0.5942], ["Si", 0.668, 0.8372, 0.5935], ["Si", 0.5004, 0.0035, 0.5937], ["Si", 0.6699, 0.3349, 0.5949], ["Si", 0.8339, 0.6691, 0.5932], ["Si", 0.8344, 0.1707, 0.594], ["C", 0.1658, 0.6684, 0.5805], ["C", 0.3318, 0.0041, 0.5815], ["C", 0.1669, 0.1698, 0.5815], ["C", 0.3356, 0.5053, 0.5809], ["C", 0.5018, 0.8372, 0.5803], ["C", 0.5033, 0.3367, 0.5812], ["C", 0.6678, 0.6696, 0.5805], ["C", 0.8342, 0.0045, 0.5804], ["C", 0.6678, 0.1691, 0.5804], ["C", 0.8335, 0.5021, 0.5804], ["C", 0.0001, 0.8358, 0.58], ["C", 0.0028, 0.3376, 0.5816], ["Si", 0.1663, 0.6666, 0.5397], ["Si", 0.3327, 0.001, 0.54], ["Si", 0.1668, 0.1672, 0.5402], ["Si", 0.3336, 0.5009, 0.54], ["Si", 0.5003, 0.8338, 0.5396], ["Si", 0.5006, 0.3337, 0.5401], ["Si", 0.6665, 0.6668, 0.5396], ["Si", 0.8333, 0.001, 0.5396], ["Si", 0.6668, 0.167, 0.5396], ["Si", 0.8331, 0.5001, 0.5396], ["Si", 0.0002, 0.8338, 0.5393], ["Si", 0.0008, 0.3342, 0.54], ["C", 0.1667, 0.5, 0.5261], ["C", 0.3333, 0.8333, 0.5261], ["C", 0.1667, 1.0, 0.5261], ["C", 0.3333, 0.3333, 0.5261], ["C", 0.5, 0.6667, 0.5261], ["C", 0.5, 0.1667, 0.5261], ["C", 0.6667, 0.5, 0.5261], ["C", 0.8333, 0.8333, 0.5261], ["C", 0.6667, 1.0, 0.5261], ["C", 0.8333, 0.3333, 0.5261], ["C", 0.0, 0.6667, 0.5261], ["C", 0.0, 0.1667, 0.5261], ["Si", 0.1667, 0.5, 0.485], ["Si", 0.3333, 0.8333, 0.485], ["Si", 0.1667, 1.0, 0.485], ["Si", 0.3333, 0.3333, 0.485], ["Si", 0.5, 0.6667, 0.485], ["Si", 0.5, 0.1667, 0.485], ["Si", 0.6667, 0.5, 0.485], ["Si", 0.8333, 0.8333, 0.485], ["Si", 0.6667, 1.0, 0.485], ["Si", 0.8333, 0.3333, 0.485], ["Si", 0.0, 0.6667, 0.485], ["Si", 0.0, 0.1667, 0.485], ["C", 0.1667, 0.6667, 0.4713], ["C", 0.3333, 0.0, 0.4713], ["C", 0.1667, 0.1667, 0.4713], ["C", 0.3333, 0.5, 0.4713], ["C", 0.5, 0.8333, 0.4713], ["C", 0.5, 0.3333, 0.4713], ["C", 0.6667, 0.6667, 0.4713], ["C", 0.8333, 0.0, 0.4713], ["C", 0.6667, 0.1667, 0.4713], ["C", 0.8333, 0.5, 0.4713], ["C", 0.0, 0.8333, 0.4713], ["C", 0.0, 0.3333, 0.4713], ["Si", 0.1667, 0.6667, 0.4304], ["Si", 0.3333, 0.0, 0.4304], ["Si", 0.1667, 0.1667, 0.4304], ["Si", 0.3333, 0.5, 0.4304], ["Si", 0.5, 0.8333, 0.4304], ["Si", 0.5, 0.3333, 0.4304], ["Si", 0.6667, 0.6667, 0.4304], ["Si", 0.8333, 0.0, 0.4304], ["Si", 0.6667, 0.1667, 0.4304], ["Si", 0.8333, 0.5, 0.4304], ["Si", 0.0, 0.8333, 0.4304], ["Si", 0.0, 0.3333, 0.4304], ["C", 1.0, 0.5, 0.4169], ["C", 0.1667, 0.8333, 0.4169], ["C", 0.0, 0.0, 0.4169], ["C", 0.1667, 0.3333, 0.4169], ["C", 0.3333, 0.6667, 0.4169], ["C", 0.3333, 0.1667, 0.4169], ["C", 0.5, 0.5, 0.4169], ["C", 0.6667, 0.8333, 0.4169], ["C", 0.5, 1.0, 0.4169], ["C", 0.6667, 0.3333, 0.4169], ["C", 0.8333, 0.6667, 0.4169], ["C", 0.8333, 0.1667, 0.4169], ["Si", 1.0, 0.5, 0.3758], ["Si", 0.1667, 0.8333, 0.3758], ["Si", 0.0, 0.0, 0.3758], ["Si", 0.1667, 0.3333, 0.3758], ["Si", 0.3333, 0.6667, 0.3758], ["Si", 0.3333, 0.1667, 0.3758], ["Si", 0.5, 0.5, 0.3758], ["Si", 0.6667, 0.8333, 0.3758], ["Si", 0.5, 1.0, 0.3758], ["Si", 0.6667, 0.3333, 0.3758], ["Si", 0.8333, 0.6667, 0.3758], ["Si", 0.8333, 0.1667, 0.3758], ["C", 0.1667, 0.6667, 0.3622], ["C", 0.3333, 0.0, 0.3622], ["C", 0.1667, 0.1667, 0.3622], ["C", 0.3333, 0.5, 0.3622], ["C", 0.5, 0.8333, 0.3622], ["C", 0.5, 0.3333, 0.3622], ["C", 0.6667, 0.6667, 0.3622], ["C", 0.8333, 0.0, 0.3622], ["C", 0.6667, 0.1667, 0.3622], ["C", 0.8333, 0.5, 0.3622], ["C", 0.0, 0.8333, 0.3622], ["C", 0.0, 0.3333, 0.3622], ["H", 0.1667, 0.6667, 0.339], ["H", 0.3333, 0.0, 0.339], ["H", 0.1667, 0.1667, 0.339], ["H", 0.3333, 0.5, 0.339], ["H", 0.5, 0.8333, 0.339], ["H", 0.5, 0.3333, 0.339], ["H", 0.6667, 0.6667, 0.339], ["H", 0.8333, 0.0, 0.339], ["H", 0.6667, 0.1667, 0.339], ["H", 0.8333, 0.5, 0.339], ["H", 0.0, 0.8333, 0.339], ["H", 0.0, 0.3333, 0.339], ["Si", 0.9994, 0.5011, 0.9999], ["Si", 0.1671, 0.8338, 0.9993], ["Si", 0.9984, 0.0013, 0.9989], ["Si", 0.1683, 0.3362, 0.9995], ["Si", 0.3329, 0.6664, 0.9993], ["Si", 0.334, 0.1682, 0.9993], ["Si", 0.4995, 0.5005, 0.9998], ["Si", 0.6683, 0.8363, 0.9991], ["Si", 0.4969, 0.0009, 0.9979], ["Si", 0.6645, 0.3354, 0.9996], ["Si", 0.8335, 0.6675, 0.0005], ["Si", 0.8332, 0.1697, 0.0003], ["C", 0.1673, 0.6682, 0.0133], ["C", 0.3317, 0.0009, 0.0131], ["C", 0.1669, 0.1679, 0.0125], ["C", 0.3345, 0.502, 0.0136], ["C", 0.4994, 0.8347, 0.0122], ["C", 0.4984, 0.3342, 0.0136], ["C", 0.6659, 0.6676, 0.013], ["C", 0.8334, 0.002, 0.0139], ["C", 0.6644, 0.1677, 0.0126], ["C", 0.8325, 0.4999, 0.0135], ["C", 0.0011, 0.8351, 0.0129], ["C", 0.0013, 0.3355, 0.0133], ["Si", 0.167, 0.6672, 0.0543], ["Si", 0.333, 0.0001, 0.0542], ["Si", 0.1666, 0.1668, 0.054], ["Si", 0.3337, 0.5005, 0.0545], ["Si", 0.4999, 0.8338, 0.0538], ["Si", 0.4995, 0.3333, 0.0545], ["Si", 0.6663, 0.6669, 0.0543], ["Si", 0.8333, 0.0002, 0.0544], ["Si", 0.6658, 0.1665, 0.054], ["Si", 0.8331, 0.4997, 0.0545], ["Si", 0.0005, 0.834, 0.0542], ["Si", 0.0004, 0.3337, 0.0544], ["C", 0.1667, 0.5, 0.0681], ["C", 0.3333, 0.8333, 0.0681], ["C", 0.1667, 1.0, 0.0681], ["C", 0.3333, 0.3333, 0.0681], ["C", 0.5, 0.6667, 0.0681], ["C", 0.5, 0.1667, 0.0681], ["C", 0.6667, 0.5, 0.0681], ["C", 0.8333, 0.8333, 0.0681], ["C", 0.6667, 1.0, 0.0681], ["C", 0.8333, 0.3333, 0.0681], ["C", 0.0, 0.6667, 0.0681], ["C", 0.0, 0.1667, 0.0681], ["Si", 0.1667, 0.5, 0.1092], ["Si", 0.3333, 0.8333, 0.1092], ["Si", 0.1667, 1.0, 0.1092], ["Si", 0.3333, 0.3333, 0.1092], ["Si", 0.5, 0.6667, 0.1092], ["Si", 0.5, 0.1667, 0.1092], ["Si", 0.6667, 0.5, 0.1092], ["Si", 0.8333, 0.8333, 0.1092], ["Si", 0.6667, 1.0, 0.1092], ["Si", 0.8333, 0.3333, 0.1092], ["Si", 0.0, 0.6667, 0.1092], ["Si", 0.0, 0.1667, 0.1092], ["C", 0.1667, 0.6667, 0.1229], ["C", 0.3333, 0.0, 0.1229], ["C", 0.1667, 0.1667, 0.1229], ["C", 0.3333, 0.5, 0.1229], ["C", 0.5, 0.8333, 0.1229], ["C", 0.5, 0.3333, 0.1229], ["C", 0.6667, 0.6667, 0.1229], ["C", 0.8333, 0.0, 0.1229], ["C", 0.6667, 0.1667, 0.1229], ["C", 0.8333, 0.5, 0.1229], ["C", 0.0, 0.8333, 0.1229], ["C", 0.0, 0.3333, 0.1229], ["Si", 0.1667, 0.6667, 0.1638], ["Si", 0.3333, 0.0, 0.1638], ["Si", 0.1667, 0.1667, 0.1638], ["Si", 0.3333, 0.5, 0.1638], ["Si", 0.5, 0.8333, 0.1638], ["Si", 0.5, 0.3333, 0.1638], ["Si", 0.6667, 0.6667, 0.1638], ["Si", 0.8333, 0.0, 0.1638], ["Si", 0.6667, 0.1667, 0.1638], ["Si", 0.8333, 0.5, 0.1638], ["Si", 0.0, 0.8333, 0.1638], ["Si", 0.0, 0.3333, 0.1638], ["C", 1.0, 0.5, 0.1773], ["C", 0.1667, 0.8333, 0.1773], ["C", 0.0, 0.0, 0.1773], ["C", 0.1667, 0.3333, 0.1773], ["C", 0.3333, 0.6667, 0.1773], ["C", 0.3333, 0.1667, 0.1773], ["C", 0.5, 0.5, 0.1773], ["C", 0.6667, 0.8333, 0.1773], ["C", 0.5, 1.0, 0.1773], ["C", 0.6667, 0.3333, 0.1773], ["C", 0.8333, 0.6667, 0.1773], ["C", 0.8333, 0.1667, 0.1773], ["Si", 1.0, 0.5, 0.2184], ["Si", 0.1667, 0.8333, 0.2184], ["Si", 0.0, 0.0, 0.2184], ["Si", 0.1667, 0.3333, 0.2184], ["Si", 0.3333, 0.6667, 0.2184], ["Si", 0.3333, 0.1667, 0.2184], ["Si", 0.5, 0.5, 0.2184], ["Si", 0.6667, 0.8333, 0.2184], ["Si", 0.5, 1.0, 0.2184], ["Si", 0.6667, 0.3333, 0.2184], ["Si", 0.8333, 0.6667, 0.2184], ["Si", 0.8333, 0.1667, 0.2184], ["C", 0.1667, 0.6667, 0.2321], ["C", 0.3333, 0.0, 0.2321], ["C", 0.1667, 0.1667, 0.2321], ["C", 0.3333, 0.5, 0.2321], ["C", 0.5, 0.8333, 0.2321], ["C", 0.5, 0.3333, 0.2321], ["C", 0.6667, 0.6667, 0.2321], ["C", 0.8333, 0.0, 0.2321], ["C", 0.6667, 0.1667, 0.2321], ["C", 0.8333, 0.5, 0.2321], ["C", 0.0, 0.8333, 0.2321], ["C", 0.0, 0.3333, 0.2321], ["H", 0.1667, 0.6667, 0.2553], ["H", 0.3333, 0.0, 0.2553], ["H", 0.1667, 0.1667, 0.2553], ["H", 0.3333, 0.5, 0.2553], ["H", 0.5, 0.8333, 0.2553], ["H", 0.5, 0.3333, 0.2553], ["H", 0.6667, 0.6667, 0.2553], ["H", 0.8333, 0.0, 0.2553], ["H", 0.6667, 0.1667, 0.2553], ["H", 0.8333, 0.5, 0.2553], ["H", 0.0, 0.8333, 0.2553], ["H", 0.0, 0.3333, 0.2553], ["O", 0.0096, 0.5228, 0.7309], ["O", 0.986, 0.3256, 0.6826], ["Hf", 0.5094, 0.504, 0.826], ["Hf", 0.6827, 0.5297, 0.7056], ["O", 0.9502, 0.9809, 0.851], ["Hf", 0.7713, 0.8809, 0.8252], ["O", 0.1863, 0.3526, 0.9641], ["O", 0.6621, 0.4858, 0.9113], ["O", 0.3426, 0.5281, 0.6804], ["O", 0.1908, 0.5133, 0.9145], ["O", 0.3302, 0.6198, 0.7311], ["Ta", 0.5004, 0.6949, 0.7046], ["O", 0.3948, 0.2877, 0.7464], ["O", 0.6904, 0.3295, 0.6302], ["O", 0.3598, 0.3553, 0.9169], ["O", 0.5933, 0.8701, 0.7315], ["O", 0.8364, 0.1871, 0.6298], ["O", 0.4944, 0.4968, 0.6297], ["O", 0.4278, 0.076, 0.7379], ["Ta", 0.5023, 0.8283, 0.8991], ["O", 0.6823, 0.1438, 0.7476], ["O", 0.7025, 0.2655, 0.8464], ["O", 0.3209, 0.6499, 0.9633], ["O", 0.3519, 0.5365, 0.8394], ["O", 0.8355, 0.1718, 0.9649], ["Hf", 0.3542, 0.453, 0.7554], ["O", 0.3357, 0.6969, 0.6293], ["Hf", 0.5491, 0.0256, 0.7121], ["Hf", 0.3301, 0.0051, 0.9354], ["Ta", 0.5109, 0.2143, 0.8388], ["O", 0.6574, 0.6971, 0.6803], ["O", 0.3446, 0.1694, 0.963], ["O", 0.7103, 0.4275, 0.7397], ["Hf", 0.7306, 0.0065, 0.7671], ["O", 0.1747, 0.8308, 0.9626], ["O", 0.4989, 0.554, 0.7853], ["O", 0.6713, 0.9788, 0.9115], ["Ta", 0.9891, 0.665, 0.6573], ["Ta", 0.9072, 0.5263, 0.7629], ["O", 0.8378, 0.1317, 0.8026], ["O", 0.8922, 0.0378, 0.7398], ["O", 0.1937, 0.3493, 0.6306], ["Ta", 0.0152, 0.0005, 0.8902], ["O", 0.3933, 0.0224, 0.8508], ["Hf", 0.5535, 0.2431, 0.7672], ["Hf", 0.8327, 0.0197, 0.9416], ["O", 0.8324, 0.4986, 0.6772], ["O", 0.8448, 0.6776, 0.6289], ["Hf", 0.9473, 0.8725, 0.7496], ["O", 0.1541, 0.8186, 0.6299], ["Hf", 0.3257, 0.1511, 0.7098], ["O", 0.5361, 0.8516, 0.8583], ["O", 0.6809, 0.848, 0.9639], ["O", 0.1521, 0.6752, 0.6778], ["Ta", 0.8271, 0.8601, 0.6565], ["Ta", 0.3478, 0.3597, 0.6556], ["Hf", 0.8599, 0.3113, 0.8178], ["O", 0.0015, 0.6582, 0.9105], ["Ta", 0.8154, 0.3054, 0.658], ["O", 0.5356, 0.5634, 0.7272], ["Hf", 0.8336, 0.6613, 0.9242], ["O", 0.4897, 0.49, 0.9635], ["O", 0.6909, 0.6817, 0.8358], ["O", 0.6011, 0.8806, 0.8016], ["O", 0.1773, 0.9991, 0.9043], ["O", 0.7535, 0.3715, 0.7886], ["O", 0.4848, 0.1765, 0.9142], ["O", 0.1529, 0.341, 0.7275], ["O", 0.8562, 0.0098, 0.6801], ["O", 0.3413, 0.2051, 0.6308], ["O", 0.9901, 0.136, 0.9083], ["Hf", 0.0211, 0.1559, 0.7061], ["O", 0.9884, 0.0021, 0.9637], ["O", 0.2094, 0.4133, 0.7875], ["O", 0.829, 0.7177, 0.7241], ["O", 0.9826, 0.5044, 0.6304], ["O", 0.514, 0.09, 0.8002], ["O", 0.4835, 0.3518, 0.8574], ["O", 0.1996, 0.2018, 0.6814], ["O", 0.8414, 0.8849, 0.7856], ["O", 0.4851, 0.6595, 0.9128], ["O", 0.4775, 0.9996, 0.9629], ["O", 0.3707, 0.0151, 0.6858], ["O", 0.6814, 0.1791, 0.684], ["Hf", 0.4468, 0.902, 0.8239], ["Ta", 0.3221, 0.4857, 0.9363], ["O", 0.0043, 0.5112, 0.9646], ["O", 0.965, 0.8084, 0.6745], ["O", 0.4878, 0.3112, 0.8042], ["O", 0.4823, 0.3511, 0.6862], ["Ta", 0.5202, 0.341, 0.9345], ["Hf", 0.1498, 0.5039, 0.7045], ["Hf", 0.3434, 0.8556, 0.6548], ["O", 0.9784, 0.7201, 0.7707], ["O", 0.6491, 0.3439, 0.9643], ["O", 0.6834, 0.8391, 0.6288], ["O", 0.3354, 0.834, 0.9128], ["Hf", 0.142, 0.6452, 0.9362], ["O", 0.9765, 0.9813, 0.6289], ["O", 0.0143, 0.4911, 0.7915], ["O", 0.4823, 0.8443, 0.683], ["Ta", 0.1976, 0.5224, 0.8175], ["O", 0.117, 0.0288, 0.725], ["O", 0.4884, 0.0012, 0.6286], ["O", 0.2689, 0.726, 0.8129], ["O", 0.0406, 0.405, 0.8415], ["O", 0.8535, 0.846, 0.9082], ["O", 0.8345, 0.6674, 0.9654]]}, "structure_after_r2scan": {"lattice_angstrom": [[9.228, 5.328, 0.0], [-9.228, 5.328, 0.0], [0.0, 0.0, 46.119]], "sites_fractional": [["Si", 0.9986, 0.4987, 0.5942], ["Si", 0.1642, 0.8303, 0.5936], ["Si", 0.9983, 0.9975, 0.5939], ["Si", 0.1705, 0.3345, 0.5952], ["Si", 0.3346, 0.6682, 0.5945], ["Si", 0.3348, 0.1695, 0.5952], ["Si", 0.5014, 0.4997, 0.5941], ["Si", 0.667, 0.8329, 0.5936], ["Si", 0.5001, 0.9994, 0.5937], ["Si", 0.6691, 0.3307, 0.595], ["Si", 0.8334, 0.6653, 0.5933], ["Si", 0.8336, 0.1661, 0.5938], ["C", 0.1655, 0.6646, 0.5806], ["C", 0.3315, 0.0001, 0.5815], ["C", 0.1662, 0.1657, 0.5815], ["C", 0.3349, 0.5011, 0.581], ["C", 0.5013, 0.8334, 0.5804], ["C", 0.503, 0.333, 0.5812], ["C", 0.6671, 0.6658, 0.5807], ["C", 0.8336, 0.0004, 0.5805], ["C", 0.667, 0.1653, 0.5805], ["C", 0.8329, 0.4987, 0.5806], ["C", 1.0, 0.8323, 0.5802], ["C", 0.0023, 0.3336, 0.5816], ["Si", 0.1661, 0.6659, 0.5397], ["Si", 0.3326, 0.0001, 0.54], ["Si", 0.1665, 0.1664, 0.5401], ["Si", 0.3335, 0.5002, 0.5399], ["Si", 0.5004, 0.8332, 0.5396], ["Si", 0.5008, 0.3331, 0.54], ["Si", 0.6664, 0.6661, 0.5396], ["Si", 0.8332, 0.0003, 0.5396], ["Si", 0.6666, 0.1663, 0.5396], ["Si", 0.833, 0.4996, 0.5396], ["Si", 0.0002, 0.8331, 0.5394], ["Si", 0.0008, 0.3336, 0.54], ["C", 0.1667, 0.5, 0.5261], ["C", 0.3333, 0.8333, 0.5261], ["C", 0.1667, 1.0, 0.5261], ["C", 0.3333, 0.3333, 0.5261], ["C", 0.5, 0.6667, 0.5261], ["C", 0.5, 0.1667, 0.5261], ["C", 0.6667, 0.5, 0.5261], ["C", 0.8333, 0.8333, 0.5261], ["C", 0.6667, 1.0, 0.5261], ["C", 0.8333, 0.3333, 0.5261], ["C", 0.0, 0.6667, 0.5261], ["C", 0.0, 0.1667, 0.5261], ["Si", 0.1667, 0.5, 0.485], ["Si", 0.3333, 0.8333, 0.485], ["Si", 0.1667, 1.0, 0.485], ["Si", 0.3333, 0.3333, 0.485], ["Si", 0.5, 0.6667, 0.485], ["Si", 0.5, 0.1667, 0.485], ["Si", 0.6667, 0.5, 0.485], ["Si", 0.8333, 0.8333, 0.485], ["Si", 0.6667, 1.0, 0.485], ["Si", 0.8333, 0.3333, 0.485], ["Si", 0.0, 0.6667, 0.485], ["Si", 0.0, 0.1667, 0.485], ["C", 0.1667, 0.6667, 0.4713], ["C", 0.3333, 0.0, 0.4713], ["C", 0.1667, 0.1667, 0.4713], ["C", 0.3333, 0.5, 0.4713], ["C", 0.5, 0.8333, 0.4713], ["C", 0.5, 0.3333, 0.4713], ["C", 0.6667, 0.6667, 0.4713], ["C", 0.8333, 0.0, 0.4713], ["C", 0.6667, 0.1667, 0.4713], ["C", 0.8333, 0.5, 0.4713], ["C", 0.0, 0.8333, 0.4713], ["C", 0.0, 0.3333, 0.4713], ["Si", 0.1667, 0.6667, 0.4304], ["Si", 0.3333, 0.0, 0.4304], ["Si", 0.1667, 0.1667, 0.4304], ["Si", 0.3333, 0.5, 0.4304], ["Si", 0.5, 0.8333, 0.4304], ["Si", 0.5, 0.3333, 0.4304], ["Si", 0.6667, 0.6667, 0.4304], ["Si", 0.8333, 0.0, 0.4304], ["Si", 0.6667, 0.1667, 0.4304], ["Si", 0.8333, 0.5, 0.4304], ["Si", 0.0, 0.8333, 0.4304], ["Si", 0.0, 0.3333, 0.4304], ["C", 1.0, 0.5, 0.4169], ["C", 0.1667, 0.8333, 0.4169], ["C", 0.0, 0.0, 0.4169], ["C", 0.1667, 0.3333, 0.4169], ["C", 0.3333, 0.6667, 0.4169], ["C", 0.3333, 0.1667, 0.4169], ["C", 0.5, 0.5, 0.4169], ["C", 0.6667, 0.8333, 0.4169], ["C", 0.5, 1.0, 0.4169], ["C", 0.6667, 0.3333, 0.4169], ["C", 0.8333, 0.6667, 0.4169], ["C", 0.8333, 0.1667, 0.4169], ["Si", 1.0, 0.5, 0.3758], ["Si", 0.1667, 0.8333, 0.3758], ["Si", 0.0, 0.0, 0.3758], ["Si", 0.1667, 0.3333, 0.3758], ["Si", 0.3333, 0.6667, 0.3758], ["Si", 0.3333, 0.1667, 0.3758], ["Si", 0.5, 0.5, 0.3758], ["Si", 0.6667, 0.8333, 0.3758], ["Si", 0.5, 1.0, 0.3758], ["Si", 0.6667, 0.3333, 0.3758], ["Si", 0.8333, 0.6667, 0.3758], ["Si", 0.8333, 0.1667, 0.3758], ["C", 0.1667, 0.6667, 0.3622], ["C", 0.3333, 0.0, 0.3622], ["C", 0.1667, 0.1667, 0.3622], ["C", 0.3333, 0.5, 0.3622], ["C", 0.5, 0.8333, 0.3622], ["C", 0.5, 0.3333, 0.3622], ["C", 0.6667, 0.6667, 0.3622], ["C", 0.8333, 0.0, 0.3622], ["C", 0.6667, 0.1667, 0.3622], ["C", 0.8333, 0.5, 0.3622], ["C", 0.0, 0.8333, 0.3622], ["C", 0.0, 0.3333, 0.3622], ["H", 0.1667, 0.6667, 0.339], ["H", 0.3333, 0.0, 0.339], ["H", 0.1667, 0.1667, 0.339], ["H", 0.3333, 0.5, 0.339], ["H", 0.5, 0.8333, 0.339], ["H", 0.5, 0.3333, 0.339], ["H", 0.6667, 0.6667, 0.339], ["H", 0.8333, 0.0, 0.339], ["H", 0.6667, 0.1667, 0.339], ["H", 0.8333, 0.5, 0.339], ["H", 0.0, 0.8333, 0.339], ["H", 0.0, 0.3333, 0.339], ["Si", 0.9988, 0.4997, 0.0003], ["Si", 0.1665, 0.8322, 0.9997], ["Si", 0.9977, 0.0002, 0.9993], ["Si", 0.1674, 0.3343, 0.0001], ["Si", 0.3324, 0.6646, 0.9998], ["Si", 0.3334, 0.1665, 0.9998], ["Si", 0.4987, 0.4987, 0.0003], ["Si", 0.668, 0.8351, 0.9994], ["Si", 0.4968, 0.9992, 0.9985], ["Si", 0.6641, 0.3342, 0.0001], ["Si", 0.8329, 0.6664, 0.0008], ["Si", 0.8325, 0.1681, 0.0006], ["C", 0.1668, 0.6668, 0.0135], ["C", 0.3314, 0.9995, 0.0134], ["C", 0.1664, 0.1665, 0.0127], ["C", 0.3338, 0.5004, 0.0139], ["C", 0.4991, 0.8331, 0.0124], ["C", 0.498, 0.3328, 0.0139], ["C", 0.6655, 0.6664, 0.0131], ["C", 0.8329, 0.001, 0.0142], ["C", 0.6642, 0.1667, 0.0128], ["C", 0.8321, 0.4991, 0.0137], ["C", 0.0006, 0.834, 0.013], ["C", 0.0004, 0.3341, 0.0135], ["Si", 0.1669, 0.6669, 0.0544], ["Si", 0.3328, 0.9998, 0.0543], ["Si", 0.1665, 0.1664, 0.0541], ["Si", 0.3336, 0.5002, 0.0546], ["Si", 0.4998, 0.8334, 0.0539], ["Si", 0.4993, 0.333, 0.0546], ["Si", 0.6661, 0.6666, 0.0543], ["Si", 0.8332, 0.0, 0.0545], ["Si", 0.6658, 0.1663, 0.0541], ["Si", 0.833, 0.4995, 0.0545], ["Si", 0.0004, 0.8337, 0.0542], ["Si", 0.0002, 0.3334, 0.0545], ["C", 0.1667, 0.5, 0.0681], ["C", 0.3333, 0.8333, 0.0681], ["C", 0.1667, 1.0, 0.0681], ["C", 0.3333, 0.3333, 0.0681], ["C", 0.5, 0.6667, 0.0681], ["C", 0.5, 0.1667, 0.0681], ["C", 0.6667, 0.5, 0.0681], ["C", 0.8333, 0.8333, 0.0681], ["C", 0.6667, 1.0, 0.0681], ["C", 0.8333, 0.3333, 0.0681], ["C", 0.0, 0.6667, 0.0681], ["C", 0.0, 0.1667, 0.0681], ["Si", 0.1667, 0.5, 0.1092], ["Si", 0.3333, 0.8333, 0.1092], ["Si", 0.1667, 1.0, 0.1092], ["Si", 0.3333, 0.3333, 0.1092], ["Si", 0.5, 0.6667, 0.1092], ["Si", 0.5, 0.1667, 0.1092], ["Si", 0.6667, 0.5, 0.1092], ["Si", 0.8333, 0.8333, 0.1092], ["Si", 0.6667, 1.0, 0.1092], ["Si", 0.8333, 0.3333, 0.1092], ["Si", 0.0, 0.6667, 0.1092], ["Si", 0.0, 0.1667, 0.1092], ["C", 0.1667, 0.6667, 0.1229], ["C", 0.3333, 0.0, 0.1229], ["C", 0.1667, 0.1667, 0.1229], ["C", 0.3333, 0.5, 0.1229], ["C", 0.5, 0.8333, 0.1229], ["C", 0.5, 0.3333, 0.1229], ["C", 0.6667, 0.6667, 0.1229], ["C", 0.8333, 0.0, 0.1229], ["C", 0.6667, 0.1667, 0.1229], ["C", 0.8333, 0.5, 0.1229], ["C", 0.0, 0.8333, 0.1229], ["C", 0.0, 0.3333, 0.1229], ["Si", 0.1667, 0.6667, 0.1638], ["Si", 0.3333, 0.0, 0.1638], ["Si", 0.1667, 0.1667, 0.1638], ["Si", 0.3333, 0.5, 0.1638], ["Si", 0.5, 0.8333, 0.1638], ["Si", 0.5, 0.3333, 0.1638], ["Si", 0.6667, 0.6667, 0.1638], ["Si", 0.8333, 0.0, 0.1638], ["Si", 0.6667, 0.1667, 0.1638], ["Si", 0.8333, 0.5, 0.1638], ["Si", 0.0, 0.8333, 0.1638], ["Si", 0.0, 0.3333, 0.1638], ["C", 1.0, 0.5, 0.1773], ["C", 0.1667, 0.8333, 0.1773], ["C", 0.0, 0.0, 0.1773], ["C", 0.1667, 0.3333, 0.1773], ["C", 0.3333, 0.6667, 0.1773], ["C", 0.3333, 0.1667, 0.1773], ["C", 0.5, 0.5, 0.1773], ["C", 0.6667, 0.8333, 0.1773], ["C", 0.5, 1.0, 0.1773], ["C", 0.6667, 0.3333, 0.1773], ["C", 0.8333, 0.6667, 0.1773], ["C", 0.8333, 0.1667, 0.1773], ["Si", 1.0, 0.5, 0.2184], ["Si", 0.1667, 0.8333, 0.2184], ["Si", 0.0, 0.0, 0.2184], ["Si", 0.1667, 0.3333, 0.2184], ["Si", 0.3333, 0.6667, 0.2184], ["Si", 0.3333, 0.1667, 0.2184], ["Si", 0.5, 0.5, 0.2184], ["Si", 0.6667, 0.8333, 0.2184], ["Si", 0.5, 1.0, 0.2184], ["Si", 0.6667, 0.3333, 0.2184], ["Si", 0.8333, 0.6667, 0.2184], ["Si", 0.8333, 0.1667, 0.2184], ["C", 0.1667, 0.6667, 0.2321], ["C", 0.3333, 0.0, 0.2321], ["C", 0.1667, 0.1667, 0.2321], ["C", 0.3333, 0.5, 0.2321], ["C", 0.5, 0.8333, 0.2321], ["C", 0.5, 0.3333, 0.2321], ["C", 0.6667, 0.6667, 0.2321], ["C", 0.8333, 0.0, 0.2321], ["C", 0.6667, 0.1667, 0.2321], ["C", 0.8333, 0.5, 0.2321], ["C", 0.0, 0.8333, 0.2321], ["C", 0.0, 0.3333, 0.2321], ["H", 0.1667, 0.6667, 0.2553], ["H", 0.3333, 0.0, 0.2553], ["H", 0.1667, 0.1667, 0.2553], ["H", 0.3333, 0.5, 0.2553], ["H", 0.5, 0.8333, 0.2553], ["H", 0.5, 0.3333, 0.2553], ["H", 0.6667, 0.6667, 0.2553], ["H", 0.8333, 0.0, 0.2553], ["H", 0.6667, 0.1667, 0.2553], ["H", 0.8333, 0.5, 0.2553], ["H", 0.0, 0.8333, 0.2553], ["H", 0.0, 0.3333, 0.2553], ["O", 0.0123, 0.5076, 0.7312], ["O", 0.9855, 0.3176, 0.6815], ["Hf", 0.5077, 0.4813, 0.8258], ["Hf", 0.6822, 0.5138, 0.7052], ["O", 0.941, 0.963, 0.851], ["Hf", 0.7682, 0.8606, 0.8245], ["O", 0.1841, 0.3488, 0.9647], ["O", 0.6604, 0.483, 0.9118], ["O", 0.3427, 0.5135, 0.6801], ["O", 0.1887, 0.5091, 0.915], ["O", 0.3302, 0.6033, 0.7307], ["Ta", 0.4998, 0.679, 0.7038], ["O", 0.3946, 0.2715, 0.746], ["O", 0.6885, 0.3232, 0.6304], ["O", 0.3572, 0.3503, 0.9175], ["O", 0.5929, 0.8529, 0.731], ["O", 0.8352, 0.1778, 0.6297], ["O", 0.4942, 0.4894, 0.6299], ["O", 0.4315, 0.0627, 0.7372], ["Ta", 0.5008, 0.8213, 0.8988], ["O", 0.6832, 0.1243, 0.7475], ["O", 0.7015, 0.2436, 0.8455], ["O", 0.3196, 0.6458, 0.9638], ["O", 0.3469, 0.5076, 0.8393], ["O", 0.8343, 0.168, 0.9652], ["Hf", 0.3533, 0.4366, 0.7544], ["O", 0.3349, 0.686, 0.6293], ["Hf", 0.5522, 0.0118, 0.7113], ["Hf", 0.3319, 0.0014, 0.936], ["Ta", 0.5099, 0.1904, 0.8376], ["O", 0.6601, 0.684, 0.6804], ["O", 0.3448, 0.1662, 0.9634], ["O", 0.7102, 0.4111, 0.7394], ["Hf", 0.73, 0.9837, 0.766], ["O", 0.1753, 0.8285, 0.9631], ["O", 0.4929, 0.5328, 0.7851], ["O", 0.6667, 0.9725, 0.9116], ["Ta", 0.9916, 0.6585, 0.6572], ["Ta", 0.9072, 0.5102, 0.7628], ["O", 0.8334, 0.1081, 0.8024], ["O", 0.8961, 0.0198, 0.7398], ["O", 0.1925, 0.3402, 0.6307], ["Ta", 0.0143, 0.9953, 0.8902], ["O", 0.3937, 0.9992, 0.8503], ["Hf", 0.5546, 0.2264, 0.7666], ["Hf", 0.8324, 0.0175, 0.9418], ["O", 0.8351, 0.4903, 0.6772], ["O", 0.8439, 0.6733, 0.6293], ["Hf", 0.9516, 0.8547, 0.7495], ["O", 0.1547, 0.8119, 0.6302], ["Hf", 0.3289, 0.1377, 0.7089], ["O", 0.5382, 0.8365, 0.8575], ["O", 0.6816, 0.8469, 0.9642], ["O", 0.1518, 0.6664, 0.6782], ["Ta", 0.8272, 0.8493, 0.6555], ["Ta", 0.3467, 0.3479, 0.6546], ["Hf", 0.8586, 0.2892, 0.8171], ["O", 0.9999, 0.6554, 0.9112], ["Ta", 0.8155, 0.2973, 0.6574], ["O", 0.5369, 0.5494, 0.7269], ["Hf", 0.8319, 0.6581, 0.9247], ["O", 0.4871, 0.4859, 0.964], ["O", 0.6883, 0.6607, 0.8351], ["O", 0.5982, 0.8586, 0.8003], ["O", 0.1741, 0.9935, 0.9052], ["O", 0.7536, 0.3533, 0.7882], ["O", 0.4858, 0.1729, 0.915], ["O", 0.1493, 0.3251, 0.7267], ["O", 0.8548, 0.9956, 0.6803], ["O", 0.3408, 0.1948, 0.6306], ["O", 0.9878, 0.1306, 0.9079], ["Hf", 0.024, 0.1377, 0.7059], ["O", 0.9873, 0.0015, 0.9641], ["O", 0.2059, 0.3864, 0.7867], ["O", 0.8299, 0.6984, 0.7249], ["O", 0.9821, 0.4968, 0.6305], ["O", 0.5101, 0.0695, 0.7996], ["O", 0.4797, 0.3259, 0.8565], ["O", 0.2015, 0.1887, 0.681], ["O", 0.8406, 0.8631, 0.7849], ["O", 0.4859, 0.6569, 0.9142], ["O", 0.4773, 0.9963, 0.9635], ["O", 0.3732, 0.001, 0.6857], ["O", 0.6845, 0.1708, 0.6842], ["Hf", 0.4449, 0.8782, 0.8231], ["Ta", 0.3192, 0.4809, 0.937], ["O", 0.0042, 0.5095, 0.965], ["O", 0.9656, 0.7996, 0.6751], ["O", 0.4889, 0.293, 0.8034], ["O", 0.4824, 0.3388, 0.686], ["Ta", 0.5188, 0.3373, 0.9351], ["Hf", 0.148, 0.4891, 0.7036], ["Hf", 0.3449, 0.8447, 0.6542], ["O", 0.9821, 0.7044, 0.7715], ["O", 0.6487, 0.342, 0.9648], ["O", 0.681, 0.8318, 0.6291], ["O", 0.3368, 0.8296, 0.9133], ["Hf", 0.1409, 0.6421, 0.9367], ["O", 0.9777, 0.9764, 0.6292], ["O", 0.0128, 0.4698, 0.7912], ["O", 0.4817, 0.8298, 0.6828], ["Ta", 0.195, 0.4956, 0.8168], ["O", 0.1203, 0.0149, 0.7246], ["O", 0.4883, 0.9937, 0.6288], ["O", 0.2675, 0.6998, 0.8135], ["O", 0.0387, 0.3788, 0.8409], ["O", 0.854, 0.8439, 0.9092], ["O", 0.8341, 0.6658, 0.9656]]}, "definitions": "The barrier for holes is the channel's valence edge less the insulator's, and that for electrons is the insulator's conduction edge less the channel's. By our own rule, the glass's valence edge passes over one filled level for every 20 anions, which in oxides usually puts it 0.2 to 0.7 eV under the highest, and with nitrogen can put it further. Its conduction edge passes over up to as many empty levels that are spread over fewer than ten atoms.", "run_times": ["r²SCAN and HSE06 on the channel's crystal (8 atoms): 8 s on 16 vCPUs (Intel Xeon).", "melt, quench and vibrations of the glass with PET-MAD, 6 runs (96 atoms): 2,324 to 2,488 s each on 4 vCPUs (AMD EPYC).", "r²SCAN relaxation of the glass in the DFT code, 6 runs (96 atoms): 133 to 468 s each on 16 vCPUs (AMD EPYC, Intel Xeon).", "levels of the glass in the DFT code, once with HSE06 and twice with dielectric-dependent PBE0, 6 runs (96 atoms): 323 to 641 s each on 16 vCPUs (AMD EPYC, Intel Xeon).", "melt and quench of the insulator on the channel with PET-MAD, 10 runs (276 atoms): 741 to 1,582 s each on 16 vCPUs (AMD EPYC, Intel Xeon).", "r²SCAN relaxation of the stack in the DFT code, 10 runs (372 atoms): 220 to 579 s each on 16 vCPUs (AMD EPYC, Intel Xeon)."]}